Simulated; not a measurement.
{"formula": "SrSnO3", "space_group": "Pm-3m", "property": "large polarons", "method": {"name": "r²SCAN, by Fröhlich's model and Feynman's solution of it, from the band masses, the Born charges and the vibrations at Γ", "program": "dft", "known_error": "In our tests on six simple semiconductors and halides, the electrons' coupling lay within 20% of the value that follows from measurements in five (listed by Devreese, arXiv:cond-mat/0004497) and was half of it in CuCl (whose measured phonon we took from memory), and holes, edges of d or f bands and compounds of Pb, Bi or Po weren't tested."}, "notes": ["Spin–orbit coupling is left out. Where the edge is made of the p, d or f levels of Sn, it can change a mass severalfold, and the other values change with the mass.", "Masses are in electron masses, at the polar phonons' energy from each band edge, and α is the Fröhlich coupling. The model leaves out short-range forces, which can trap a carrier whatever its α.", "The remaining notes are on the crystal's structure and ground state.", "The gap of an oxide of Zn, Cd, In or tetravalent Sn in r²SCAN is often half the real one."], "caution": "Some of these results are doubtful; see the notes after them.", "structure": {"cell": {"a": 4.06}, "sites": [["Sr", "1a", 0, 0, 0], ["Sn", "1b", 0.5, 0.5, 0.5], ["O", "3c", 0, 0.5, 0.5]], "relaxed_in": "r²SCAN", "starting_structure": "a calculated one from the Materials Project"}, "values": {"electron_frohlich_coupling": 1.91, "electron_polaron_binding_meV": 98, "electron_polaron_mass_m_e": 0.33, "hole_frohlich_coupling": 5.03, "hole_polaron_binding_meV": 272, "hole_polaron_mass_m_e": 7.9, "mean_longitudinal_polar_phonon_meV": 50}, "ground_state": {"method": "r²SCAN", "program": "dft", "energy_above_hull_meV_per_atom": 35, "magnetic_order": "none"}, "notes_on_the_results": {"notes": ["ε∞ is 3.87 and ε₀ is 39.8, and 1/ε∞ − 1/ε₀, as a mean over directions, is 0.233. The longitudinal polar modes that screen most lie between 19 and 99 meV. One mean stands for them only roughly.", "Electrons, at Γ: the conductivity mass is 0.23, and α uses ⟨√m⟩² = 0.23. Summed over the polar modes, α is 1.91, and with a mean phonon of 50 meV the length √(ħ/2mω) is 18.3 Å. The polaron is bound by 98.1 meV, and its mass is 0.33.", "Holes, at R: the conductivity mass is 1.8, and α uses ⟨√m⟩² = 1.6, over 3 bands. Summed over the polar modes, α is 5.03, and with a mean phonon of 50 meV the length √(ħ/2mω) is 6.9 Å. The polaron is bound by 272 meV, and its mass is 7.9. The bands' mixing, which is left out, would make the polaron heavier. By direction and band, the masses run from about 0.72 to 11 or more, so one mass stands for them only roughly.", "The remaining notes are on the crystal's structure and ground state.", "The crystal lies 35 meV per atom above another structure of this formula, a measured one (COD 9014162) in space group Pnma."]}, "run_times": {"this_property": ["r²SCAN DFPT Γ-point phonons, permittivity and Born charges with their ground state (5 atoms, 128 k-points, 128-point k-mesh for the field's response in a reduced basis): 40 s on 4 vCPUs (AMD EPYC).", "r²SCAN single point with band energies, 2 runs (5 atoms, 128 k-points, bands at 49 k-points): 2 s each on 4 vCPUs (Intel Xeon).", "Together these used 2.9 vCPU-minutes."]}}